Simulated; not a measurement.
{"formula": "Ca2SiO4", "space_group": "I4/mmm", "property": "vacancy", "of": {"defect": "Ca vacancy", "charge": 0}, "method": {"name": "r²SCAN supercell, relaxed in a fixed cell", "program": "dft", "known_error": "In 25 pure metals the vacancy's energy was 0.3 eV from the measured one on average and up to 1.1 eV off, and five vacancies other than O's in compounds with a gap were 0.2 to 1.1 eV too low; no alloy or metallic compound was checked, and of magnetic compounds only two oxides, whose O vacancies were 0.3 and 0.9 eV too high."}, "notes": ["It is in a supercell of 84 atoms that repeats every 10.1 Å.", "In the compound the chemical potential of Ca is at most its element's, and wherever it is lower, the vacancy costs less by as much.", "Only the neutral defect was calculated, though in a crystal with a gap a charged one may cost less.", "The remaining notes are on the crystal's structure and ground state.", "The gap in r²SCAN is typically 20 to 30% too narrow, by our tests."], "caution": "Some of these results are doubtful; see the notes after them.", "structure": {"cell": {"a": 3.567, "c": 11.637}, "sites": [["Ca", "4e", 0, 0, 0.3538], ["Si", "2a", 0, 0, 0], ["O", "4c", 0, 0.5, 0], ["O", "4e", 0, 0, 0.1553]], "relaxed_in": "r²SCAN", "starting_structure": "a calculated one from the Materials Project"}, "values": {"formation_energy_with_its_atom_put_in_its_element_eV": 9.09, "the_same_with_no_atom_moved_eV": 10.2, "element_as": "fcc Ca (space group Fm-3m)", "change_of_net_moment_muB": 0.0}, "ground_state": {"method": "r²SCAN", "program": "dft", "energy_above_hull_meV_per_atom": 153, "magnetic_order": "none"}, "notes_on_the_results": {"notes": ["Relaxing moves the nearest atoms: 9 O by 0.03 to 0.13 Å outwards.", "The crystal's gap in r²SCAN is 4.92 eV, and the vacancy leaves 2.0 holes in the valence band or near it. Electrons or holes crowd the band of so small a cell, and an estimate of that, 0.18 eV, has been taken off the energy. Even so, the vacancy's energy can lie 0.5 eV from a lone one's.", "Many real oxides, nitrides and halides trap a hole on one or two anions beside a cation's vacancy, and a functional without exact exchange tends to spread it. So such a vacancy's empty levels may lie much deeper in the gap, and nothing here shows that it is a shallow acceptor.", "A learned potential (PET-OMat) gave DFT its first guess, and found no other low minimum by pushing the atoms around this vacancy. Four further starting structures for DFT had a new bond between two of the vacancy's anions. Those gave no clearly lower form. Also relaxed: the same site from a starting structure with bonded anions, 1.21 eV higher (its largest move is O's 1.13 Å and its shortest new contact is O–O at 1.51 Å).", "The remaining notes are on the crystal's structure and ground state.", "The crystal lies 153 meV per atom above another structure of this formula, a measured one (COD 9014595) in space group Pnma."]}, "run_times": {"this_property": ["The learned potential PET-OMat, relaxations of a supercell with a vacancy (83 atoms, 1 defect position): 60 s on 16 vCPUs (AMD EPYC).", "r²SCAN relaxation in a fixed cell, 6 runs (8 k-points): from 20 s (83 atoms, 4 steps) to 75 s (83 atoms, 13 steps) on 16 vCPUs, summing to 4.1 min.", "r²SCAN single point, 11 runs (83 atoms): from 23 s to 41 s (both of those: 8 k-points, spin-polarised) on 16 vCPUs (AMD EPYC), summing to 5.5 min.", "r²SCAN single point, 3 runs: from 5 s (7 atoms, 96 k-points) to 35 s (83 atoms, 8 k-points) on 4 vCPUs (AMD EPYC), summing to 46 s.", "Together these used 2.9 vCPU-hours.", "Its runs, timed or not, include those on the perfect crystal, but not any shared ones behind its element's energy."]}}